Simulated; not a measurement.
{"formula": "CaLaAl3O7", "space_group": "P2_1", "property": "Pockels effect", "method": {"name": "r²SCAN perturbation theory for χ⁽²⁾, the Raman tensors, the Born charges and the vibrations at Γ, in a clamped cell at 0 K and at low optical frequency", "program": "The DFT code, with our own scripts for combining those by Veithen, Gonze and Ghosez's formula", "known_error": "In our tests on ten bulk crystals with gaps over 1.5 eV in r²SCAN, a main entry was typically 16% from the measured one and 0.6 to 1.3 times it, but three or four times off against films of AlN and GaN, and other entries were rougher."}, "notes": ["r is in Voigt's notation, with x, y and z along a, b and c. Symmetry gives the entries that aren't listed, and all change sign in the inverted crystal.", "Each largest value is over all polarisations of the light and directions of the field. The field's sense, which isn't given, is the one that makes r positive, and its parts' signs follow that.", "A field E changes the refractive index n by −n³rE/2.", "The electrons' and the ions' parts are given for the six largest entries only.", "The remaining notes are on the crystal's structure and ground state.", "The gap in r²SCAN is typically 20 to 30% too narrow, by our tests."], "structure": {"cell": {"a": 5.158, "b": 7.807, "c": 7.796, "beta": 90.33}, "sites": [["Ca", "2a", 0.0209, 0, 0.4196], ["La", "2a", 0.0043, 0.6762, 0.0959], ["Al", "2a", 0.4636, 0.194, 0.5991], ["Al", "2a", 0.4579, 0.4813, 0.8853], ["Al", "2a", 0.5007, 0.8364, 0.757], ["O", "2a", 0.2064, 0.9734, 0.1057], ["O", "2a", 0.2004, 0.6922, 0.3877], ["O", "2a", 0.3109, 1.0043, 0.6728], ["O", "2a", 0.298, 0.4148, 0.0762], ["O", "2a", 0.3174, 0.233, 0.4002], ["O", "2a", 0.3061, 0.6799, 0.8534], ["O", "2a", 0.3183, 0.3487, 0.7311]], "relaxed_in": "r²SCAN", "starting_structure": "a calculated one from the Materials Project"}, "values": {"largest_r_pm_per_V": 0.85, "largest_n3r_pm_per_V": 4.67, "largest_n3r_over_the_permittivity_along_the_field_pm_per_V": 0.38, "of_the_largest_r": {"light_polarised": "at θ = 62° from z and φ = 48° from x", "field": "at θ = 29° from z and φ = 56° from x", "electrons_part_pm_per_V": 0.16, "ions_part_pm_per_V": 0.68, "clamped_permittivity_along_the_field": 13.5, "vibrations_that_give_most": [{"frequency_cm-1": 155, "part_pm_per_V": 0.21, "kinetic_energy": "43% on La, 26% on O, 20% on Ca and 11% on Al"}]}, "of_the_largest_n3r_over_the_permittivity": {"light_polarised": "at θ = 60° from z and φ = 50° from x", "field": "at θ = 51° from z and φ = 24° from x", "refractive_index": 1.768, "r_pm_per_V": 0.74, "electrons_part_pm_per_V": 0.16, "ions_part_pm_per_V": 0.58, "clamped_permittivity_along_the_field": 10.8, "vibrations_that_give_most": [{"frequency_cm-1": 155, "part_pm_per_V": 0.18, "kinetic_energy": "43% on La, 26% on O, 20% on Ca and 11% on Al"}]}, "r_pm_per_V": {"r63": 0.59, "r52": 0.57, "r43": 0.46, "r32": -0.27, "r41": 0.25, "r12": 0.18, "r61": 0.1, "r22": 0.04}, "electrons_parts_pm_per_V": {"r63": 0.13, "r52": 0.13, "r43": 0.08, "r32": 0.08, "r41": 0.13, "r12": -0.01}, "ions_parts_pm_per_V": {"r63": 0.46, "r52": 0.44, "r43": 0.38, "r32": -0.35, "r41": 0.12, "r12": 0.19}, "refractive_indices_for_light_polarised": {"at θ = 81° from z and φ = 0° from x": 1.762, "at θ = 9° from z and φ = 180° from x": 1.769, "along b": 1.773}}, "ground_state": {"method": "r²SCAN", "program": "dft", "energy_above_hull_meV_per_atom": 10, "magnetic_order": "none"}, "notes_on_the_results": {"notes": ["The electrons' response keeps r²SCAN's own gap, which is about 5.1 eV on its k-mesh, though a mesh can miss the band edges. The cell is clamped, as above its acoustic resonances, so the part that a piezoelectric strain adds is left out.", "The product n³r is largest for about the same light and field as r."]}, "run_times": {"this_property": ["r²SCAN DFPT Raman tensors and χ⁽²⁾ with their ground state (24 atoms, 12 k-points, 36-point k-mesh for the density and further k-points of its own for the field's response): 63 s on 16 vCPUs (AMD EPYC).", "r²SCAN DFPT Γ-point phonons, permittivity and Born charges with their ground state (24 atoms, 36 k-points, further k-points of its own for the field's response): 44 s on 16 vCPUs (AMD EPYC).", "Together these used 29 vCPU-minutes."]}}